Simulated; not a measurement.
{"title": "Selective deposition: binding and first reactions of BuSH [butanethiol] on bare TiC(100)", "notation": "A star marks what is bound to the surface.", "series": [{"series": "Selective deposition: BuSH [butanethiol] on each surface", "what_changes": "the surface"}, {"series": "Selective deposition: each inhibitor on bare TiC(100)", "what_changes": "the inhibitor"}], "method": {"slab": "The slab was cut from the bulk crystal, with 4 atomic layers. The lowest 2 are held at the bulk's places. For this record DFT relaxed all but the 52 held atoms of the slab's 104 (Ti₅₂C₅₂), in a periodic cell of 11.02 by 11.02 Å at 90° (1.21 nm²) that is 27.5 Å high.", "dft": "Plane-wave PAW DFT, with a cutoff of 510 eV (around which the plane waves fade out), a 3×3 mesh of k-points centred on Γ, Gaussian smearing of 0.2 eV and a dipole correction. Each gas is one molecule in a box, at the same cutoff. Structures were converged on r²SCAN+rVV10's own forces, to 0.03 eV/Å unless a doubt says otherwise, by our optimiser, in which a learned potential only chooses the next point. Each energy is then a single point with a search for lower electronic states, magnetic ones included. The values in optB88-vdW, rev-vdW-DF2 and RPBE are such single points on r²SCAN+rVV10's structures, and not those methods' own minima or saddles. RPBE has no dispersion term, so can put a state that dispersion binds, as it does a large adsorbed molecule, far too high. The values on a finer k-mesh are single points on the same structures.", "search_for_poses": "Poses of the whole molecule were proposed by the learned potential PET-MAD-S 1.6.0 and another learned potential, from 240 starts and by brief heating. DFT relaxed 6 of the lowest. The bound state is the lowest that stayed whole, of those and of the reactions' own starts, and a lower one may exist.", "search_for_reactions": "The sorts of reaction were chosen by rule, from the molecule's groups and the face's sites. Each was searched with the potential PET-MAD (PET-MAD-S 1.6, learned from r²SCAN without spin), with D3(BJ) added, from many docked starts at a few sites of each kind and from the lowest poses, by climbing from half-made bonds and by driving them. DFT followed the likeliest paths of the likeliest sorts, going by their tops and by how firmly their products are held. A product is its own path's, and a lower one may lie at another site. A saddle has a negative curvature in DFT, and was followed down on both sides. No barrier was searched for between the gas, the bound state and a path's own start. A lower path, or another reaction altogether, may exist.", "warnings": "The optimiser's points go through the program's interface for dynamics, which can warn of a trajectory's energy whenever the search jumps to an unrelated structure. A real change of electronic state at a given structure shows against its single point, and is then listed as a doubt.", "states": "All of these are r²SCAN+rVV10's, unless a key names another method. An atom's number is its place in the cell, and a bonded neighbour is any atom within about 1.3 times the sum of the covalent radii, which at a saddle can be a mere contact. Energies count from the surface before the step, with any arriving gas far away. An imaginary wavenumber is from DFT's curvature along a direction that the optimiser's model gave, so its size is a lower limit. Where a molecule has no bound empty level, its LUMO is a state of its box. A d band's centre is taken from 10 eV below the Fermi level to 5 eV above. The dipole is the whole cell's, and is positive where its positive end is on top. Lists of vibrations hold the other atoms still, and so can give a smaller imaginary one. Positions are those of the molecule and the atoms that hold it, with the vacuum along +z."}, "known_errors": ["This method's transition states missed our check against measurements: r²SCAN+rVV10 put 18 of 19, mostly of small molecules on silicon and metals, lower against the gas than experiments do, and was off by 0.38 eV on average (76% of their mean size, or 3.7 decades in a rate at 250 °C), and rev-vdW-DF2 by 0.30 eV (59%). A second check judged r²SCAN+rVV10's mean errors by pass marks that we fixed beforehand. Its measurements are mostly of small molecules, and its desorptions mostly of weakly bound ones, near 200 K. The 55 free-energy barriers to desorption from metals were 22% off, mostly too high, which passes, but is no better than guessing one value for all (rev-vdW-DF2 was 30% off, mostly too low, and misses). Without Au and Ag r²SCAN+rVV10's error is 32%, which would miss. The 31 on bare oxides and graphite were 18% off, which passes (rev-vdW-DF2 was 29% off, and misses). The 20 prefactors of desorption were 1.5 decades off, mostly too high, which only just passes, but is no better than guessing one value for all. The 16 free-energy barriers to a first reaction on metals were 26% off, mostly too low, which misses (rev-vdW-DF2 was 26% off, mostly too low, and misses). The 14 free-energy barriers to a layer's decomposition on metals were 51% off, mostly too high, which misses, and is no better than guessing one value for all (rev-vdW-DF2 was 50% off, and misses). The worst was four times too high, in a perfect layer that left its fragments no free site, and 3 more layers gave no value. The 10 chances that a precursor reacts at a collision were 4.2 decades off, too high in 8, which misses, and is no better than guessing one value for all (rev-vdW-DF2 was 4.0 decades off, too high in 8, and misses). About half of those references are our estimates from the dose that saturates a face, whereas the calculation is for its best site. The 12 chances that H₂ or CH₄ reacts at a collision with a metal were 1.6 decades off, too high in 12, which passes (rev-vdW-DF2 was 1.0 decades off, too high in 10, and passes). The 43 full layers' densities were 27% off, which misses. On metals the outcome was right for 42 of 43 molecules that react on heating, and 18 of 27 that leave whole, which misses. Another 5 of its slowest cases hadn't ended. No rate was checked for a precursor of Mo, Ru or Hf, on a native oxide, or for any precursor on a layer.", "In r²SCAN+rVV10, 39 bound states moved by 0.02 eV on average (1% of the binding), and by 0.2 eV at most. The tops of 34 fastest reactions moved by 0.11 eV (11% of the barrier): four were lower by 0.1 to 0.5 eV, and three were higher, the worst by 0.8 and 1.2 eV. Once a slower reaction's top fell by 0.5 eV, which made it the fastest. Both searches share their potentials and their rules for sites, so they can miss the same path.", "Outside the rates, energies are electronic ones, extrapolated to no smearing, with no zero-point, thermal or entropy terms and no spin–orbit coupling. They hold for this slab and coverage, and the slab's size wasn't varied for this case.", "The face is one ideal slab, without steps, defects or impurities other than any that its description names, and it carries one such molecule in each cell.", "These are calculated steps on ideal slabs, and no forecast of whether or where a film grows, even where the methods agree. A rule that we built on such steps called 22 of 50 published cases of selective deposition rightly (44%), where always saying “no selectivity” gets 25."], "binding": {"value": {"quantity": "adsorption energy, which is negative where it binds. With its sign turned it's the barrier to desorption, if none lies in the way of adsorption", "eV": {"r²SCAN+rVV10": -1.03, "optB88-vdW": -1.07, "rev-vdW-DF2": -0.95, "RPBE": 0.1, "r²SCAN+rVV10 on a finer k-mesh": -1.03}, "agreement": "The slab's 3 methods with dispersion agree on the sign, and span 0.12 eV, or 12% of r²SCAN+rVV10's value. RPBE, without dispersion, has the opposite sign to r²SCAN+rVV10."}, "relaxed_poses_above_the_lowest_in_r²SCAN+rVV10_eV": "0.00 (it reacted), 0.73 (it reacted), 0.77, 0.77, 0.79, 0.92 (it reacted). These are the relaxations' own energies, before any search for a lower magnetic state.", "held_by": "1 bond between its S and the face's Ti", "shortest_distances_Å": {"its S to the face's Ti": 2.7}, "states": {"the surface alone": {"bonded_neighbours_Å": {"Ti79": "C66 2.08, C92 2.16, C102 2.16, C104 2.16, C101 2.16", "Ti89": "C76 2.08, C102 2.16, C101 2.16, C97 2.16, C98 2.16"}, "bader_charges_e": {"Ti79": 1.78, "Ti89": 1.78}, "work_function_eV": 4.5, "d_band_centres_from_the_fermi_level_eV": {"Ti79": 1.31, "Ti89": 1.31}, "dipole_e_Å": -0.26}, "the free molecule": {"bonded_neighbours_Å": {"S109": "H119 1.34, C108 1.82", "H115": "C107 1.09"}, "bader_charges_e": {"S109": 0.0, "H115": -0.01}, "homo_lumo_gap_eV": {"r²SCAN+rVV10": 5.37}}, "the bound molecule": {"bonded_neighbours_Å": {"Ti79": "C66 2.16, C102 2.17, C92 2.17, C101 2.17, C104 2.18, S109 2.70", "Ti89": "C76 2.07, C98 2.16, C97 2.16, C102 2.17, C101 2.17", "S109": "H119 1.34, C108 1.83, Ti79 2.70", "H115": "C107 1.10"}, "bader_charges_e": {"Ti79": 1.8, "Ti89": 1.77, "S109": -0.04, "H115": -0.05, "sum over the atoms from the gas": -0.02}, "work_function_eV": 3.9, "dipole_e_Å": 0.14}}, "vibrations": {"method": "r²SCAN+rVV10, harmonic, with imaginary wavenumbers written as negative", "moving_atoms": "C4H10S", "zero_point_energy_less_the_reactants_eV": 0.02, "wavenumbers_per_cm": [3097, 3092, 3068, 3036, 3025, 3017, 2998, 2991, 2941, 2657, 1492, 1482, 1477, 1463, 1447, 1391, 1372, 1323, 1315, 1286, 1241, 1213, 1132, 1075, 1066, 1036, 924, 908, 841, 775, 729, 707, 424, 390, 322, 247, 203, 168, 158, 128, 119, 65, 58, 43, 16]}, "positions_Å": "C66 -1.69 8.47 10.32; C76 -4.24 10.17 10.32; Ti79 -1.70 8.48 12.48; Ti89 -4.24 10.17 12.39; C92 0.43 8.90 12.51; C97 -6.36 9.75 12.50; C98 -4.66 12.29 12.50; C101 -3.83 8.05 12.50; C102 -2.12 10.61 12.50; C104 -1.27 6.34 12.51; C105 -6.18 11.07 16.15; C106 -5.51 9.70 16.15; C107 -4.03 9.79 15.82; C108 -3.35 8.43 15.83; S109 -1.64 8.58 15.18; H110 -5.76 11.72 16.92; H111 -6.02 11.57 15.19; H112 -7.25 10.99 16.32; H113 -6.00 9.06 15.41; H114 -5.64 9.22 17.12; H115 -3.90 10.27 14.83; H116 -3.52 10.46 16.52; H117 -3.89 7.74 15.18; H118 -3.30 8.03 16.84; H119 -1.27 7.31 15.43"}, "reactions": [{"sort": "scission of its S–H bond", "equation": "BuSH → SBu* + H*, by S–H scission", "reacting_bonds": {"where_the_path's_search_began": "with the molecule's H brought to a C atom bonded to five Ti, and its S to a C atom bonded to five Ti", "bonds_to_break": ["S109–H119"], "pairs_that_the_search_drew_together": ["H119–C92", "S109–C93"]}, "outcome": "One saddle was found on the path. The product has a lower form, which a learned potential found and DFT relaxed, and the way to it wasn't calculated. The reaction energy is that form's.", "values": [{"quantity": "barrier, from the bound molecule to the highest saddle", "eV": {"r²SCAN+rVV10": 0.32, "optB88-vdW": 0.37, "rev-vdW-DF2": 0.33, "RPBE": 0.41, "r²SCAN+rVV10 on a finer k-mesh": 0.31}, "agreement": "The slab's 3 methods with dispersion span 0.05 eV, or 16% of r²SCAN+rVV10's value."}, {"quantity": "energy of the highest saddle, from the reactants apart", "eV": {"r²SCAN+rVV10": -0.71, "optB88-vdW": -0.7, "rev-vdW-DF2": -0.62, "RPBE": 0.51, "r²SCAN+rVV10 on a finer k-mesh": -0.71}, "agreement": "The slab's 3 methods with dispersion agree on the sign, and span 0.09 eV, or 13% of r²SCAN+rVV10's value. RPBE, without dispersion, has the opposite sign to r²SCAN+rVV10."}, {"quantity": "reaction energy with all the products on the surface, from the reactants apart", "eV": {"r²SCAN+rVV10": -1.76, "optB88-vdW": -1.55, "rev-vdW-DF2": -1.55, "RPBE": -0.27, "r²SCAN+rVV10 on a finer k-mesh": -1.78}, "agreement": "The slab's 3 methods with dispersion agree on the sign, and span 0.21 eV, or 12% of r²SCAN+rVV10's value. RPBE, without dispersion, has the same sign as r²SCAN+rVV10."}], "notes": ["Where two minima follow each other on the path, the saddle between them wasn't located. They can differ in conformation or in bonding.", "In the potential, 4 of the 43 paths that were found reached the product with no saddle."], "states": [{"state": "the path's start", "is": "a minimum", "energy_eV": -1.02, "lengths_Å": {"S109–H119": 1.34, "H119–C92": 3.08, "S109–C93": 3.49}, "bonded_neighbours_Å": {"C92": "Ti79 2.15, Ti80 2.17, Ti83 2.17, Ti84 2.18, Ti58 2.21", "C93": "Ti86 2.15, Ti80 2.17, Ti85 2.17, Ti84 2.17, Ti59 2.20", "S109": "H119 1.34, C108 1.83, Ti84 2.70", "H119": "S109 1.34"}, "bader_charges_e": {"C92": -1.73, "C93": -1.72, "S109": -0.04, "H119": -0.02, "sum over the atoms from the gas": -0.02}, "work_function_eV": 3.89, "dipole_e_Å": 0.15, "other_bonds_since_the_reactants": "Ti84–S109 formed"}, {"state": "intermediate 1", "is": "a minimum", "energy_eV": -1.01, "lengths_Å": {"S109–H119": 1.34, "H119–C92": 3.09, "S109–C93": 3.51}, "other_bonds_since_the_reactants": "Ti84–S109 formed"}, {"state": "the saddle", "is": "a saddle", "energy_eV": -0.71, "lengths_Å": {"S109–H119": 1.59, "H119–C92": 1.5, "S109–C93": 3.55}, "imaginary_wavenumber_per_cm": 859, "bonded_neighbours_Å": {"C92": "Ti79 2.14, Ti80 2.18, Ti83 2.19, Ti84 2.22, Ti58 2.23", "C93": "Ti86 2.15, Ti85 2.16, Ti80 2.17, Ti84 2.17, Ti59 2.18", "S109": "H119 1.59, C108 1.82, Ti84 2.64", "H119": "S109 1.59, Ti84 2.14"}, "bader_charges_e": {"C92": -1.69, "C93": -1.69, "S109": -0.38, "H119": 0.19, "sum over the atoms from the gas": -0.22}, "work_function_eV": 4.43, "dipole_e_Å": -0.21, "other_bonds_since_the_reactants": "Ti84–S109 and Ti84–H119 formed"}, {"state": "the path's end", "is": "a minimum", "energy_eV": -0.97, "lengths_Å": {"S109–H119": 2.41, "H119–C92": 1.12, "S109–C93": 3.5}, "bonded_neighbours_Å": {"C92": "H119 1.12, Ti79 2.17, Ti58 2.18, Ti80 2.20, Ti83 2.22, Ti84 2.25", "C93": "Ti86 2.14, Ti85 2.16, Ti59 2.17, Ti80 2.18, Ti84 2.19", "S109": "C108 1.83, Ti84 2.46", "H119": "C92 1.12"}, "bader_charges_e": {"C92": -1.54, "C93": -1.69, "S109": -0.52, "H119": 0.08, "sum over the atoms from the gas": -0.49}, "work_function_eV": 4.64, "dipole_e_Å": -0.35, "other_bonds_since_the_reactants": "Ti84–S109 formed"}, {"state": "the settled product", "bonded_neighbours_Å": {"C92": "H119 1.12, Ti83 2.19, Ti79 2.20, Ti58 2.22, Ti80 2.26, Ti84 2.26", "C93": "S109 1.79, Ti85 2.21, Ti86 2.21, Ti84 2.26, Ti80 2.26, Ti59 2.28", "S109": "C93 1.79, C108 1.84, Ti80 2.53, Ti84 2.57", "H119": "C92 1.12"}, "bader_charges_e": {"C92": -1.45, "C93": -1.4, "S109": -0.18, "H119": -0.02}, "work_function_eV": 3.62, "dipole_e_Å": 0.32}], "vibrations_at_its_top": {"method": "r²SCAN+rVV10, harmonic, with imaginary wavenumbers written as negative", "moving_atoms": "C5H10S", "zero_point_energy_less_the_reactants_eV": -0.1, "wavenumbers_per_cm": [3092, 3084, 3064, 3037, 3018, 3012, 2976, 2935, 2920, 1494, 1489, 1470, 1450, 1425, 1396, 1362, 1312, 1298, 1278, 1227, 1205, 1115, 1074, 1063, 1055, 1020, 930, 896, 892, 756, 736, 687, 592, 529, 485, 400, 338, 256, 238, 213, 168, 154, 123, 88, 71, 46, 18, -856]}, "positions_Å": {"the saddle": "Ti58 0.44 8.90 10.31; Ti59 2.12 11.43 10.31; Ti79 -1.70 8.47 12.40; Ti80 -0.01 11.04 12.39; Ti83 0.84 6.76 12.40; Ti84 2.57 9.33 12.49; Ti85 4.24 11.87 12.39; Ti86 1.70 13.56 12.40; C92 0.39 8.90 12.54; C93 2.12 11.45 12.48; C105 3.16 14.11 16.21; C106 2.06 13.10 15.96; C107 2.59 11.67 15.84; C108 1.47 10.65 15.64; S109 2.08 9.03 15.07; H110 3.66 13.92 17.17; H111 3.92 14.06 15.42; H112 2.77 15.13 16.24; H113 1.52 13.35 15.03; H114 1.30 13.15 16.75; H115 3.28 11.61 14.99; H116 3.17 11.41 16.73; H117 0.77 11.03 14.88; H118 0.91 10.50 16.56; H119 1.02 8.86 13.90", "the settled product": "Ti58 0.42 8.90 10.32; Ti59 2.11 11.42 10.32; Ti79 -1.74 8.46 12.38; Ti80 -0.08 11.08 12.43; Ti83 0.86 6.74 12.38; Ti84 2.63 9.27 12.43; Ti85 4.30 11.88 12.39; Ti86 1.69 13.62 12.38; C92 0.41 8.88 12.53; C93 2.14 11.47 12.59; C105 4.25 14.29 16.52; C106 4.46 12.79 16.71; C107 3.90 11.94 15.57; C108 2.39 12.03 15.44; S109 1.70 10.86 14.21; H110 4.69 14.62 15.58; H111 3.19 14.56 16.51; H112 4.72 14.85 17.33; H113 4.01 12.46 17.66; H114 5.53 12.58 16.79; H115 4.38 12.32 14.65; H116 4.20 10.90 15.68; H117 2.05 13.03 15.17; H118 1.90 11.75 16.38; H119 0.24 8.61 13.61"}}, {"sort": "scission of one of its C–H bonds", "equation": "BuSH → C₄H₉S* + H*, by C–H scission", "reacting_bonds": {"where_the_path's_search_began": "at a C bonded to one C, two H and one S, over one C atom", "bonds_to_break": ["C108–H117"], "pairs_that_the_search_drew_together": ["H117–C97", "C108–C97"]}, "outcome": "One saddle was found on the path.", "values": [{"quantity": "barrier, from the bound molecule to the highest saddle", "eV": {"r²SCAN+rVV10": 1.19, "optB88-vdW": 1.26, "rev-vdW-DF2": 1.18, "RPBE": 1.43, "r²SCAN+rVV10 on a finer k-mesh": 1.19}, "agreement": "The slab's 3 methods with dispersion span 0.08 eV, or 7% of r²SCAN+rVV10's value."}, {"quantity": "energy of the highest saddle, from the reactants apart", "eV": {"r²SCAN+rVV10": 0.17, "optB88-vdW": 0.19, "rev-vdW-DF2": 0.23, "RPBE": 1.53, "r²SCAN+rVV10 on a finer k-mesh": 0.16}, "agreement": "The slab's 3 methods with dispersion agree on the sign, and span 0.06 eV, or 35% of r²SCAN+rVV10's value. RPBE, without dispersion, has the same sign as r²SCAN+rVV10."}, {"quantity": "reaction energy with all the products on the surface, from the reactants apart", "eV": {"r²SCAN+rVV10": 0.04, "optB88-vdW": 0.05, "rev-vdW-DF2": 0.14, "RPBE": 1.45, "r²SCAN+rVV10 on a finer k-mesh": 0.03}, "agreement": "The slab's 3 methods with dispersion agree on the sign, and span 0.10 eV, about a value near zero. RPBE, without dispersion, has the same sign as r²SCAN+rVV10."}], "states": [{"state": "the saddle", "is": "a saddle", "energy_eV": 0.17, "lengths_Å": {"C108–H117": 1.57, "H117–C97": 1.29, "C108–C97": 2.83}, "imaginary_wavenumber_per_cm": 865, "bonded_neighbours_Å": {"C97": "H117 1.29, Ti88 2.14, Ti63 2.17, Ti89 2.17, Ti84 2.22, Ti85 2.23", "C108": "H118 1.09, C107 1.52, S109 1.82, Ti85 2.47", "H117": "C97 1.29, Ti85 1.91"}, "bader_charges_e": {"C97": -1.64, "C108": -0.35, "H117": 0.16, "sum over the atoms from the gas": -0.21}, "work_function_eV": 4.17, "dipole_e_Å": -0.03, "other_bonds_since_the_reactants": "Ti84–S109, Ti85–C108 and Ti85–H117 formed"}, {"state": "the path's end", "is": "a minimum", "energy_eV": 0.04, "lengths_Å": {"C108–H117": 2.11, "H117–C97": 1.12, "C108–C97": 3.03}, "bonded_neighbours_Å": {"C97": "H117 1.12, Ti63 2.14, Ti88 2.16, Ti89 2.19, Ti84 2.22, Ti85 2.26", "C108": "H118 1.09, C107 1.53, S109 1.84, Ti85 2.31", "H117": "C97 1.12, Ti85 2.14"}, "bader_charges_e": {"C97": -1.49, "C108": -0.38, "H117": 0.04, "sum over the atoms from the gas": -0.48}, "work_function_eV": 4.28, "dipole_e_Å": -0.1, "other_bonds_since_the_reactants": "Ti84–S109, Ti85–C108 and Ti85–H117 formed"}]}], "other_sorts_that_were_searched": [{"sort": "scission of its C–S bond", "equation": "BuSH → SH* + C₄H₉*", "outcome": "The potential ranked it behind those above, so DFT didn't follow it."}], "rates": {"about": "Rates are by transition-state theory, from each named method's energies on r²SCAN+rVV10's structures, with a value for each temperature. The spread is the range of the methods' logarithms. rev-vdW-DF2 and optB88-vdW are close kin, so their agreement shows little. Gases are ideal, with their translation, rigid rotation, symmetry number and spin. Calculated vibrations are r²SCAN+rVV10's harmonic ones, of the whole molecule and of the surface's light atoms that it engages. A small imaginary one counts as real, and any under 50 cm⁻¹ is raised to that. Estimated vibrations come from a rule of ours, which turns a gas's rigid motions into soft vibrations and is fitted to calculated ones, so their prefactors are only typical ones. On 919 calculated states, most of them outside that fit, it misses the free energy's thermal part by 12% on average (about 13-fold in a rate at 280 °C), and by far more with bulky ligands, so it's shifted to match a like calculated state where there is one. Every site is taken to cover 0.2 nm², to match the calculated one, to ignore its neighbours and to trap each molecule that strikes it while it's empty. Desorption follows from that by detailed balance. “At once” marks a constant over kT/h, about 10¹³ s⁻¹, where this theory fails and no spread is given. A reaction's rate is how fast an unreacted site is converted for good, if that were its only reaction. A product can fall back until its by-product leaves, or until a further step uses it up, which is assumed to take a second. Only the time that a site spends unreacted is counted, so a rate can exceed that step's. The rate includes the wait for a molecule, so it can't exceed the collisions, and methods that all reach that limit may still differ on the barrier. Tunnelling, other conformers and a weakly bound molecule's free gliding are left out, so the spread isn't the whole error. These are single steps on an ideal face, and not rates of growth.", "celsius": [150, 250, 350, 450], "gas_pressure_Pa": 10, "log10_collisions_with_a_site_per_second": [4.4, 4.4, 4.3, 4.3], "the_whole_molecule": {"vibrations": "calculated", "entropy_of_adsorption_J_per_mol_K_at_250_C_and_1_bar": -179, "desorption": {"log10_prefactor_per_second_at_250_C": 17.5, "arrhenius_activation_energy_eV_at_250_C": {"r²SCAN+rVV10": 0.93, "rev-vdW-DF2": 0.85, "optB88-vdW": 0.97}, "log10_rate_constant_per_second": {"r²SCAN+rVV10": [6.4, 8.6, 10.0, 11.0], "rev-vdW-DF2": [7.3, 9.3, 10.6, 11.5], "optB88-vdW": [5.9, 8.1, 9.6, 10.7], "spread": [1.4, 1.2, 1.0, 0.8]}}, "log10_share_of_sites_taken_if_it_did_not_react": {"r²SCAN+rVV10": [-2.0, -4.2, -5.6, -6.7], "rev-vdW-DF2": [-2.9, -4.9, -6.3, -7.2], "optB88-vdW": [-1.5, -3.8, -5.3, -6.4], "spread": [1.4, 1.1, 1.0, 0.8]}}, "reactions": [{"equation": "BuSH → SBu* + H*, by S–H scission", "note": "By r²SCAN+rVV10 at 250 °C its product mostly falls back, so its rate rests on the assumed further step, and would be higher if that is quicker.", "vibrations": "calculated", "over_its_transition_state_from_the_bound_molecule": {"log10_prefactor_per_second_at_250_C": 12.6, "arrhenius_activation_energy_eV_at_250_C": {"r²SCAN+rVV10": 0.21, "rev-vdW-DF2": 0.22, "optB88-vdW": 0.26}, "log10_rate_constant_per_second": {"r²SCAN+rVV10": [10.1, 10.6, 10.9, 11.2], "rev-vdW-DF2": [10.0, 10.5, 10.8, 11.1], "optB88-vdW": [9.5, 10.1, 10.5, 10.8], "spread": [0.6, 0.5, 0.4, 0.4]}}, "log10_reverse_rate_constant_per_second": {"r²SCAN+rVV10": [2.0, 4.1, 5.5, 6.6], "rev-vdW-DF2": [3.4, 5.2, 6.5, 7.4], "optB88-vdW": [4.3, 6.0, 7.1, 8.0], "spread": [2.3, 1.9, 1.6, 1.4]}, "log10_rate_of_first_reaching_its_product_per_site_per_second": {"r²SCAN+rVV10": [4.4, 4.4, 4.3, 4.1], "rev-vdW-DF2": [4.4, 4.4, 4.2, 3.8], "optB88-vdW": [4.4, 4.4, 4.3, 4.1], "spread": [0.0, 0.0, 0.1, 0.3]}, "log10_rate_per_site_per_second_if_it_were_the_only_reaction": {"r²SCAN+rVV10": [4.4, 2.3, -0.3, -2.1], "rev-vdW-DF2": [3.7, 0.4, -1.9, -3.5], "optB88-vdW": [3.7, 0.4, -1.9, -3.5], "spread": [0.7, 1.9, 1.6, 1.4]}}, {"equation": "BuSH → C₄H₉S* + H*, by C–H scission", "note": "By r²SCAN+rVV10 at 150 °C its product mostly falls back, so its rate rests on the assumed further step, and would be higher if that is quicker.", "vibrations": "calculated and estimated", "over_its_transition_state_from_the_bound_molecule": {"log10_prefactor_per_second_at_250_C": 12.6, "log10_rate_constant_per_second": {"r²SCAN+rVV10": [-0.3, 2.2, 3.8, 5.1], "rev-vdW-DF2": [-0.1, 2.3, 4.0, 5.2], "optB88-vdW": [-1.1, 1.5, 3.3, 4.6], "spread": [1.0, 0.8, 0.7, 0.6]}}, "log10_rate_per_site_per_second_if_it_were_the_only_reaction": {"r²SCAN+rVV10": [-15.2, -15.0, -14.8, -14.6], "rev-vdW-DF2": [-16.5, -16.0, -15.6, -15.4], "optB88-vdW": [-15.4, -15.1, -14.9, -14.7], "spread": [1.3, 1.0, 0.8, 0.8]}}]}, "run_times": ["placing of the adsorbate's starts, by geometry alone: 9 s on 4 vCPUs (AMD EPYC).", "relaxations with a learned potential, and not DFT, 2 runs (119 atoms): 1 to 44 s each on one shared H100.", "anneals by molecular dynamics, and relaxations with a learned potential, and not DFT, 3 runs (119 atoms): 46 to 68 s each on one shared H100.", "search for poses with the learned potential PET-MAD-S 1.6.0 and D3 (119 atoms): 2,441 s on 16 vCPUs (AMD EPYC).", "r²SCAN+rVV10 relaxation, with the learned potential PET-MAD choosing the steps, 8 runs (104 to 119 atoms): 159 to 1,048 s each on 16 vCPUs (AMD EPYC, Intel Xeon).", "r²SCAN+rVV10 single point, with a search for lower electronic states, 10 runs (104 to 119 atoms): 517 to 1,694 s each on 16 vCPUs (AMD EPYC, Intel Xeon).", "r²SCAN+rVV10 relaxation of a molecule in the DFT code, with the learned potential PET-MAD choosing the steps (15 atoms): 24 s on 8 vCPUs (AMD EPYC).", "r²SCAN+rVV10 single point of a molecule in the DFT code, with a search for lower electronic states, 2 runs (15 atoms): 36 to 45 s each on 8 vCPUs (AMD EPYC, Intel Xeon).", "search for the step's paths with the learned potential PET-MAD and D3(BJ), 3 runs (119 atoms): 3,297 to 4,098 s each on 16 vCPUs (AMD EPYC).", "r²SCAN+rVV10 search for saddles and their ends in the DFT code, with the learned potential PET-MAD choosing the steps, 2 runs (119 atoms): 1,747 to 2,968 s each on 32 vCPUs (AMD EPYC).", "rev-vdW-DF2 single point, with a search for lower electronic states, 3 runs (104 to 119 atoms): 390 to 955 s each on 16 vCPUs (AMD EPYC, Intel Xeon).", "optB88-vdW single point, with a search for lower electronic states, 3 runs (104 to 119 atoms): 309 to 1,126 s each on 16 vCPUs (AMD EPYC, Intel Xeon).", "RPBE single point, with a search for lower electronic states, 3 runs (104 to 119 atoms): 281 to 469 s each on 16 vCPUs (AMD EPYC, Intel Xeon).", "r²SCAN+rVV10 single point, with a search for lower electronic states, 3 runs (104 to 119 atoms): 677 to 2,117 s each on 60 vCPUs (Intel Xeon).", "rev-vdW-DF2 single point of a molecule in the DFT code, with a search for lower electronic states (15 atoms): 18 s on 8 vCPUs (AMD EPYC).", "optB88-vdW single point of a molecule in the DFT code, with a search for lower electronic states (15 atoms): 19 s on 8 vCPUs (AMD EPYC).", "RPBE single point of a molecule in the DFT code, with a search for lower electronic states (15 atoms): 11 s on 8 vCPUs (AMD EPYC).", "rev-vdW-DF2 single points on 3 structures in the DFT code, with a search for lower electronic states, 2 runs (119 atoms): 1,004 to 3,402 s each on 16 vCPUs (AMD EPYC, Intel Xeon).", "optB88-vdW single points on 3 structures in the DFT code, with a search for lower electronic states, 2 runs (119 atoms): 1,568 to 1,872 s each on 16 vCPUs (Intel Xeon).", "RPBE single points on 3 structures in the DFT code, with a search for lower electronic states, 2 runs (119 atoms): 1,800 to 1,817 s each on 16 vCPUs (Intel Xeon).", "r²SCAN+rVV10 single points on 3 structures in the DFT code, with a search for lower electronic states, 2 runs (119 atoms): 3,506 to 4,596 s each on 60 vCPUs (Intel Xeon).", "r²SCAN+rVV10 force constants by finite differences in the DFT code, 8 runs (104 to 119 atoms): 504 to 8,309 s each on 16 vCPUs (AMD EPYC, Intel Xeon).", "r²SCAN+rVV10 force constants by finite differences in the DFT code (15 atoms): 335 s on 8 vCPUs (AMD EPYC)."]}